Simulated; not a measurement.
{"formula": "CsCeCuI6", "space_group": "C2", "property": "orbital make-up of the electronic states", "method": {"name": "r²SCAN+rVV10, with Löwdin's projections of the states", "program": "our DFT code", "known_error": "In our tests on 61 crystals, our DFT code and VASP agreed within 0.05 eV on a centre and 1 point on a share nine times in ten, but another choice of orbitals often changes a share by 10 to 60% of itself, and typically moves a centre by 0.1 eV, or by 0.3 for an early metal's d and 0.7 for a metal's p."}, "notes": ["Our DFT code projects the states on free atoms' orbitals, made orthogonal by Löwdin's method, and our own script averages over energy, so counts and shares are approximate.", "A shell's centre is the mean energy of the middle 80% of its filled states, over all its element's atoms, and its marks are the means around their 10% and 90% points. Its count includes its share of the bonds, so a formally empty shell has one too.", "Energies are from the valence-band top, and states are counted down to −12 eV, or −17 for Cs 5p, Ce 5d and I 5p. A shell may have gaps between its marks, so its centre is a mean and needn't be a level. Weight in a distant band can pull a mark far out, and the centre too.", "The shares of the highest filled and the lowest empty state are means over any states that are degenerate with them. Those within 0.3 eV can differ, since a flatter band nearby can outweigh that state.", "The rest of the states lies in shells that aren't named, such as most elements' outer s, or in no orbital, as between the atoms. Most metals' empty p shells aren't projected on, so their neighbours' counts and shares take in part of that weight.", "The empty d shell of Cs isn't projected on, so the other atoms' shares take in part of that weight.", "The d shell of Ce is wide enough to take in part of the neighbours' states, so its weight in the filled states can be too high.", "These states are calculated without spin–orbit coupling, which would split Ce 4f, Cs 5p and I 5p.", "The remaining notes are on the crystal's structure and ground state.", "r²SCAN leaves the 4f electron of trivalent Ce at the Fermi level, which can make an insulator a metal. A partly filled 4f shell has several states in r²SCAN, and a calculation can end in one that is up to 0.1 eV per atom above the lowest. r²SCAN binds monovalent Cu in halides too weakly against divalent Cu and the metal, by 0.3 to 0.5 eV for each Cu atom in our tests against measurement. So it makes the real CuCl, CuBr and CuI unstable, and halides with less Cu too stable.", "r²SCAN+rVV10 puts Cu's and Ag's filled d levels too high, so such a compound's gap is typically 1 to 2 eV too narrow, and can close."], "caution": "The crystal's structure or ground state is in some doubt; see the notes after the results.", "values": {"filled_shells": {"Cs 5p": {"electrons_per_atom": 6.0, "centre_eV": -7.92, "lower_mark_eV": -8.0, "upper_mark_eV": -7.9}, "Ce 5d": {"electrons_per_atom": 2.1, "centre_eV": null, "lower_mark_eV": null, "upper_mark_eV": -1.1}, "Ce 4f": {"electrons_per_atom": 1.1, "centre_eV": -0.88, "lower_mark_eV": -1.9, "upper_mark_eV": -0.2}, "Cu 3d": {"electrons_per_atom": 9.8, "centre_eV": -1.29, "lower_mark_eV": -2.7, "upper_mark_eV": -0.2}, "I 5p": {"electrons_per_atom": 5.3, "centre_eV": -1.88, "lower_mark_eV": -3.2, "upper_mark_eV": -0.6}}, "shares_within_0.3_eV_of_the_valence_band_top_percent": {"I 5p": 49, "Cu 3d": 41, "Ce 4f": 7, "Ce 5d": 1, "the rest": 2}, "shares_within_0.3_eV_of_the_conduction_band_bottom_percent": {"Ce 4f": 94, "I 5p": 5, "Cu 3d": 1}, "shares_of_the_highest_filled_state_percent": {"I 5p": 58, "Cu 3d": 39, "the rest": 2}, "shares_of_the_lowest_empty_state_percent": {"Ce 4f": 99, "I 5p": 1}}, "structure": {"cell": {"a": 7.151, "b": 13.891, "c": 8.256, "beta": 95.68}, "sites": [["Cs", "2a", 0, 0, 0], ["Ce", "2b", 0, 0.2751, 0.5], ["Cu", "2b", 0, 0.5315, 0.5], ["I", "4c", 0.2139, 0.4317, 0.3368], ["I", "4c", 0.2426, 0.7605, 0.1909], ["I", "4c", 0.2626, 0.1425, 0.3297]], "relaxed_in": "r²SCAN+rVV10", "starting_structure": "a calculated one from the Alexandria database"}, "ground_state": {"method": "r²SCAN+rVV10", "program": "our DFT code", "energy_above_hull_meV_per_atom": 76, "magnetic_order": "none"}, "notes_on_the_results": {"notes": ["Part of Ce 5d lies far down, among the s bands, which pull its lower mark down to −10.7 eV, and can pull its centre too, which comes out at −3.05 eV, so neither is given as a value.", "The highest energy at which Cs 5p holds most of the states is −7.83 eV, and the next band begins 3.65 eV above that.", "The remaining notes are on the crystal's structure and ground state.", "Its Ce comes out tetravalent, with no moment, which is doubtful in a compound without N, O, F or Cl: in our tests Ce was trivalent in all 30 such compounds that had a gap and a measured structure, though most of their formulas ask for that. So the real crystal, if it exists, may have moments on Ce, and then a narrower gap or none, whatever the method's usual error."]}, "run_times": {"this_property": ["Our DFT code, r²SCAN+rVV10 single point with density of states (9 atoms, 100 k-points, 567-point k-mesh for the density of states): 2.8 min on 16 vCPUs (Intel Xeon)."]}}